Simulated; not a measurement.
{"fragment": "CH3NH2", "formula": "CH5N", "face": "CoSi₂(110)", "about": "Part of a network of reactions for the thermal atomic layer deposition of CoSi2 on itself. The slab was cut from the crystal at rev-vdW-DF2's lattice (a = 5.349 Å), and is 7.6 Å thick, with its lowest 60% of atoms held and Co and Si outermost. In rev-vdW-DF2 its surface energy is 16% above that of the lowest face that was tried, (111), at chemical potentials midway between those of the film's equilibria with its two neighbouring solids. In rev-vdW-DF2's tests of this slab with Cl, CO and an adatom, a finer k-mesh than the energies' moved an energy of adsorption by up to 0.03 eV (1.8%), a wider cell (where the site was the same) by 0.02 eV (1.3%), and more held layers by 0.03 eV (1.8%), where the percentages are of those energies' mean size.", "method": "Plane-wave PAW DFT. rev-vdW-DF2 made the structures and vibrations, from starts that learned potentials proposed, and r²SCAN+rVV10, optB88-vdW and RPBE are single points on those structures. optB88-vdW is close kin to rev-vdW-DF2, so their agreement shows little, and RPBE has no dispersion, so it binds large fragments too weakly. A star marks what is adsorbed. Each fragment is alone in its cell on a clean face, where a film that grows is crowded and rough. Energies are electronic, with no zero-point energy unless they say so. The slab is Co30Si60, with its lowest 54 atoms held, in a cell of 1.21 nm² by 25 Å, with a dipole correction. Its k-mesh is 2×2 shifted for structures and 3×3 shifted for energies, which are extrapolated from a Gaussian smearing of 0.2 eV. Each energy had a search for lower electronic states. rev-vdW-DF2's also tested for a magnet, and the other methods have spin only where it found one. Free molecules and solids were relaxed in rev-vdW-DF2 too, in cells and meshes of their own, and each method has one cutoff for them and the slab. Atoms count as bonded within 1.22 times the sum of their covalent radii plus 0.1 Å, and hollows of different stacking aren't told apart. Wavenumbers are with the slab held still, so by the reduced mass the stretch of a bond to one of its atoms is too low, by up to about half where that atom is much the lighter.", "search": "The learned potential PET-MAD relaxed 40 starts, which were made by docking it at random sites. It then tried 16 changes to the lowest. Another learned potential relaxed 96 more starts. DFT relaxed 5 of the proposed structures.", "known_errors": ["Against 9 binding energies of H, O and small molecules on Ru, Rh and Ir, derived from measurements, the mean absolute error was 0.33 eV (29% of the mean size) in rev-vdW-DF2, 0.49 (43%) in r²SCAN+rVV10, 0.33 (29%) in optB88-vdW and 0.29 (25%) in RPBE. In rev-vdW-DF2, all of them were too strong. RPBE's error is mostly that of NH₃ and two alkanes, which it binds too weakly or not at all. In rev-vdW-DF2, 7 differences between them of over 0.2 eV (0.61 on average) were 25% off, and 100% had the right sign. So rev-vdW-DF2 missed our pass mark (0.2 eV and 25%, with differences under 50% off and 85% right in sign). Trends between faces are barely tested. No measured case had a halogen, a precursor or a large ligand, or was on Mo or a compound.", "A random 75 early fragments were searched again, about three times as hard and from another seed. In rev-vdW-DF2 that found a state over 0.1 eV lower (3% of a mean formation energy) in 6 of them, by at most 0.8 eV. The larger ones among them had had about 50 to 65 starts on PET-MAD, where later ones have 112."], "adsorption_energy_eV": {"reaction": "CH3NH2(g) → CH3NH2*", "rev-vdW-DF2": -1.21, "r²SCAN+rVV10": -1.33, "optB88-vdW": -1.24, "RPBE": -0.65, "range": "0.68 eV, 61% of their mean size (0.12 eV without RPBE)", "signs": "agree"}, "formation_energy_eV": {"reaction": "CH4(g) + NH3(g) → CH3NH2* + H2(g)", "rev-vdW-DF2": -0.17, "r²SCAN+rVV10": -0.19, "optB88-vdW": -0.21, "RPBE": 0.51, "range": "0.72 eV, 267% of their mean size (0.04 eV without RPBE)", "signs": "differ, but only by RPBE's"}, "desorption": {"about": "Whole, by detailed balance with an ideal gas, assuming that every collision sticks with no barrier, on 15 sites a nm². It may react sooner. The adsorbate's atoms vibrate harmonically on a rigid slab, with imaginary modes and those under 50 cm⁻¹ raised to that, which understates the entropy of what is loosely bound.", "°C": [200, 300, 400], "rev-vdW-DF2_zero_point_change_on_adsorbing_eV": 0.09, "free_energy_of_adsorption_at_10_Pa_eV": {"rev-vdW-DF2": [0.07, 0.32, 0.56], "r²SCAN+rVV10": [-0.05, 0.19, 0.44], "optB88-vdW": [0.04, 0.29, 0.53], "RPBE": [0.63, 0.87, 1.12]}, "log10_rate_constant_per_s": {"rev-vdW-DF2": [4.9, 6.9, 8.3], "r²SCAN+rVV10": [3.6, 5.8, 7.4], "optB88-vdW": [4.6, 6.6, 8.1], "RPBE": [10.8, 11.8, 12.5], "range": [7.2, 6.0, 5.1], "range_without_RPBE": [1.3, 1.1, 0.9]}}, "in_rev-vdW-DF2": {"bonded": "N to 1 Co", "bonds_to_the_slab_Å": {"N5–Co(s)": [2.08]}, "own_bonds_Å": {"C1–H2": 1.1, "C1–H3": 1.1, "C1–H4": 1.1, "C1–N5": 1.48, "N5–H6": 1.03, "N5–H7": 1.03}, "bader_charge_e": 0.12, "bader_charges_e": {"C1": 0.3, "H2": 0.03, "H3": 0.01, "H4": 0.03, "N5": -0.98, "H6": 0.37, "H7": 0.36}, "work_function_eV": {"clean": 5.09, "with_it": 4.28}, "d_band_centre_of_the_bonded_atoms_when_clean_eV": -1.17, "largest_move_of_a_slab_atom_Å": 0.18, "wavenumbers_cm-1": "59 92 110 201 242 350 579 973 981 1009 1186 1297 1403 1444 1449 1585 2940 3014 3036 3330 3395", "poses_and_their_eV_above_it_on_the_structures_mesh": [["N to 1 Co", 0.0], ["N to 1 Si", 0.12]], "structure_Å": "C1 0.00 0.00 3.06; H2 0.18 -1.06 2.85; H3 0.11 0.19 4.13; H4 -1.02 0.24 2.74; N5 0.96 0.81 2.26; H6 1.92 0.58 2.54; H7 0.83 1.80 2.48; Co(s) 0.91 0.69 0.18"}, "run_times": ["a search for a fragment's poses with the learned potential PET-MAD (97 atoms): 193 s on 16 vCPUs (Intel Xeon).", "relaxations with a learned potential, and not DFT (97 atoms): 18 s on one shared H100.", "rev-vdW-DF2 relaxation of a slab, 6 runs (90 to 97 atoms): 25 to 409 s each on 16 vCPUs (AMD EPYC, Intel Xeon).", "rev-vdW-DF2 single point on a slab, with a search for lower electronic states, 3 runs (90 to 97 atoms): 59 to 985 s each on 16 vCPUs (AMD EPYC, Intel Xeon).", "r²SCAN+rVV10 single point on a slab, with a search for lower electronic states, 2 runs (90 to 97 atoms): 132 to 171 s each on 16 vCPUs (AMD EPYC).", "optB88-vdW single point on a slab, with a search for lower electronic states, 2 runs (90 to 97 atoms): 154 to 301 s each on 16 vCPUs (Intel Xeon).", "RPBE single point on a slab, with a search for lower electronic states, 2 runs (90 to 97 atoms): 38 to 96 s each on 16 vCPUs (AMD EPYC, Intel Xeon).", "rev-vdW-DF2 force constants of an adsorbate by finite differences in the DFT code, 2 runs (97 atoms): 325 to 597 s each on 16 vCPUs (AMD EPYC)."]}